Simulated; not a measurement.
{"formula": "Sr4P2O", "space_group": "P2_1/m", "property": "band gap", "method": {"name": "HSE06, without phonons or spin–orbit coupling, but for the values that name the coupling", "program": "dft", "known_error": "In our tests on 150 semiconductors to which it gave 1 to 4 eV, HSE06 missed the measured gap by 0.3 eV on average, and was up to about 1 eV too narrow in ionic ones."}, "caution": "The crystal's structure or ground state is in some doubt; see the notes after the results.", "structure": {"cell": {"a": 6.968, "b": 6.831, "c": 8.752, "beta": 108.71}, "sites": [["Sr", "2e", 0.0478, 0.25, 0.3606], ["Sr", "2e", 0.0673, 0.25, 0.9191], ["Sr", "4f", 0.486, 0.0068, 0.2518], ["P", "2e", 0.7082, 0.25, 0.0491], ["P", "2e", 0.7629, 0.25, 0.5661], ["O", "2e", 0.25, 0.25, 0.1938]], "relaxed_in": "r²SCAN+rVV10", "starting_structure": "a calculated one from the Alexandria database"}, "values": {"band_gap_eV": 1.03, "gap_type": "direct", "valence_top_at": "Γ", "conduction_bottom_at": "Γ", "least_direct_gap_eV": 1.03, "band_gap_with_spin_orbit_eV": 1.03}, "ground_state": {"method": "r²SCAN+rVV10", "program": "dft", "energy_above_hull_meV_per_atom": 125, "band_gap_eV": 0.75, "magnetic_order": "none"}, "notes_on_the_results": {"notes": ["Spin–orbit coupling doesn't change the gap in r²SCAN on this structure, and so is taken not to change HSE06's.", "The remaining notes are on the crystal's structure and ground state.", "The crystal lies 125 meV per atom above another structure of this formula, one from the Materials Project in space group I4/mmm."]}, "run_times": {"this_property": ["HSE06 single point with band energies (14 atoms, 40 k-points, bands at 3 k-points): 24 s on 32 vCPUs (Intel Xeon).", "r²SCAN single point, 2 runs (14 atoms): 11 s (24 k-points) and 23 s (96 k-points) on 4 vCPUs (Intel Xeon).", "r²SCAN single point with band energies (14 atoms, 60 k-points, bands at 124 k-points): 15 s on 16 vCPUs (Intel Xeon).", "r²SCAN single point with band energies, 2 runs (14 atoms, 60 k-points): 18 s (bands at 10 k-points) and 25 s (bands at 15 k-points) on 4 vCPUs (Intel Xeon).", "r²SCAN+SOC single point with band energies (14 atoms, 36 k-points, with a search for the band edges over many further k-points): 23 s on 16 vCPUs (Intel Xeon).", "Together these used 28 vCPU-minutes.", "Of these, the runs added for a study of the band edges with spin–orbit coupling (methods run: r²SCAN, r²SCAN+SOC) used 15 vCPU-minutes.", "A calculation may also rest on runs that weren't added for it."]}}